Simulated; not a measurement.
{"what": "The least recoil energy that knocks SO₂ off a surface, as in sputtering and in the ion step of plasma atomic layer etching", "surface": "a monolayer of MoS₂, then modified (S replaced by 2 O: 8 in the cell, or 5.7 per nm²)", "kick": "It's given to the group SO₂, led by its S, along the outward normal. All its atoms get the same velocity, whereas a real collision usually hits one. Of a recoil of the S alone, only 50% would be the motion of the group as a whole, so its threshold could be quite different.", "series": "Other records change the material, its ending, the modifier, its coverage, the kicked atoms or the angle.", "method": "Born–Oppenheimer molecular dynamics in plane-wave PAW DFT, with r²SCAN in VASP, a cutoff of 400 eV and no dipole correction. It has Γ alone, Gaussian smearing of 0.08 eV, whose free energy it follows, and the PAW files Mo, O and S.", "search": "The kicked atoms are given one common velocity, and the rest start still, at 0 K. Velocity Verlet moves them on VASP's forces, with no thermostat and a time step that keeps each move under about 0.1 Å. As bonds stretch, the electrons are solved again from spin-polarised starts, and a lower state is taken. A trial near the threshold then goes back to about where that state became the lower. The energy that it still gains is added to the outward motion of the kicked atoms and their ligands. A trial ends once the leading atom has turned back, or has come clear, with whatever it carries, by 2.5 Å more than the covalent radii's sum and at least 4 Å, or by 0.8 Å less once it's over the whole slab and pulled by under 0.2 eV/Å. One that does neither in 1.6 ps or 700 steps, or that nears the slab's next image, counts as not leaving. One that is clear counts as leaving if it has energy to spare. That is its kinetic energy along the normal, less the binding that remains and the numerical drift of the total energy, of which a hot molecule, or one with atoms that weren't kicked, is charged only its rise's share. The binding comes from the slab and the fragment calculated apart, each neutral and as it stands. Kicks are tried until one that takes it off and one that doesn't lie within 6%. That assumes that a stronger kick never does less, which can fail where the atom runs into others or can take them with it. Where that seemed likely, a weaker kick was tried too.", "limits": "This is one site and one direction, and counts only the first flight. What leaves is taken to be neutral, and the electrons stay in their lowest state that was found. Their total spin is free to change, which a real flight may be too quick for, and would then cost more. There are no vibrations, which would spread the threshold, and no spin–orbit coupling, which would lower it for a heavy open-shell atom. It isn't the ion energy at which sputtering begins, since an ion passes on only part of its energy, and that has to be turned outwards.", "check_against_measurements": "Three thresholds in r²SCAN were checked against electron-beam damage. A threshold's largest part is the energy to free an atom, which was checked by 24 elements' cohesive energies, without zero-point or spin–orbit terms. In r²SCAN those are a mean of 0.36 eV (6%) off, and the differences between elements 0.51 eV (25%), of which 94% have the right sign. The three thresholds meet the marks that were set beforehand, and those differences miss theirs, of 20%. Neither check has a surface of this sort, so it's unchecked.", "slab": "Mo₁₆O₁₆S₂₄, over 140 Å². The sheet has the bulk crystal's lattice, and hangs free. The modified layer is the lowest, in r²SCAN+rVV10 in our DFT code, of those that learned potentials proposed after 33,005 trial structures. A plasma leaves a layer that is less ordered, and often thicker. Its lattice is r²SCAN+rVV10's, from our DFT code. Its free atoms were relaxed in r²SCAN in VASP, to a largest force of 0.03 eV/Å.", "threshold_in_r²SCAN": {"eV": 1.65, "between_eV": [1.612, 1.678], "found": "as the middle of those two kicks, to within 2.0%", "the_S_leaves_just_above_it_as": "SO₃"}, "the_kicked_atoms": {"about": "In r²SCAN, before the kick. Bonds are judged by distance, up to 1.25 times the covalent radii's sum, but none is counted between a compound's cations, and only one for an H on a non-metal. Bader's charges scatter by about 0.1 e between like atoms.", "kicked_mass_Da": 64.1, "depth_of_the_S_under_the_highest_atom_Å": 0.71, "bonds_to_the_rest_Å": {"S–O": [1.51, 1.63]}, "bonds_within_the_group_Å": {"S–O": [1.42, 1.42]}, "Bader_charges_e": {"the_kicked_S": 3.93, "the_whole_group": 1.29, "mean_of_the_atoms_that_hold_it": {"O": -1.23}}, "the_slab's_gap_on_these_k_points_eV": 1.0}, "frozen_removal_energy": {"about": "The energy to take the kicked atoms far away with every atom frozen, theirs and the slab's, as single points on the r²SCAN structure. The slab and the free atoms are each neutral, and each the lowest that a few starting spins led to. The other methods start from r²SCAN's electronic states, and only rVV10 has long-range dispersion. Nothing relaxes, so it's more than a desorption energy.", "eV": {"r²SCAN": 4.01, "r²SCAN+rVV10": 4.27, "PBEsol": 4.01, "RPBE": 2.72, "HSE06": 4.49}, "the_methods": "agree that it costs energy", "spread_eV": 1.76, "spread_%_of_r²SCAN's": 43.9, "moments_in_r²SCAN_μB": {"free SO₂": 0, "the slab that is left": 1.65}, "note": "A level of the slab's is partly filled, by the smearing or at only some k-points, so its moment isn't an isolated vacancy's."}, "trials_in_r²SCAN": [{"kick_eV": 1.267, "outcome": "the S turned back", "after_fs": 74, "steps_calculated": 26, "highest_rise_of_the_group's_centre_Å": 0.47, "drift_of_the_total_energy_%_of_the_kick": 2.2}, {"kick_eV": 1.488, "outcome": "the S turned back", "after_fs": 86, "steps_calculated": 30, "highest_rise_of_the_group's_centre_Å": 0.53, "drift_of_the_total_energy_%_of_the_kick": 2.8}, {"kick_eV": 1.612, "outcome": "the S turned back", "after_fs": 95, "steps_calculated": 33, "highest_rise_of_the_group's_centre_Å": 0.56, "drift_of_the_total_energy_%_of_the_kick": 3.3}, {"kick_eV": 1.678, "outcome": "SO₃ leaves", "after_fs": 602, "steps_calculated": 202, "highest_rise_of_the_group's_centre_Å": 3.54, "binding_that_remains_eV": 0.01, "spare_eV": 0.07, "drift_of_the_total_energy_%_of_the_kick": 17.4}, {"kick_eV": 1.747, "outcome": "SO₃ leaves", "after_fs": 335, "steps_calculated": 113, "highest_rise_of_the_group's_centre_Å": 1.67, "binding_that_remains_eV": 0.07, "spare_eV": 0.07, "drift_of_the_total_energy_%_of_the_kick": 9.7}, {"kick_eV": 2.164, "outcome": "SO₃ leaves", "after_fs": 362, "steps_calculated": 122, "highest_rise_of_the_group's_centre_Å": 1.86, "binding_that_remains_eV": 0.06, "spare_eV": 0.02, "drift_of_the_total_energy_%_of_the_kick": 11.1}, {"kick_eV": 2.409, "outcome": "SO₃ leaves", "after_fs": 296, "steps_calculated": 100, "highest_rise_of_the_group's_centre_Å": 1.89, "binding_that_remains_eV": 0.05, "spare_eV": 0.05, "drift_of_the_total_energy_%_of_the_kick": 8.8}, {"kick_eV": 2.542, "outcome": "SO₃ leaves", "after_fs": 281, "steps_calculated": 95, "highest_rise_of_the_group's_centre_Å": 2.03, "binding_that_remains_eV": 0.03, "drift_of_the_total_energy_%_of_the_kick": 7.8}, {"kick_eV": 2.682, "outcome": "SO₃ leaves", "after_fs": 233, "steps_calculated": 79, "highest_rise_of_the_group's_centre_Å": 1.95, "binding_that_remains_eV": 0.04, "spare_eV": 0.19, "drift_of_the_total_energy_%_of_the_kick": 6.7}, {"kick_eV": 3.553, "outcome": "SO₃ leaves", "after_fs": 110, "steps_calculated": 39, "highest_rise_of_the_group's_centre_Å": 1.85, "kinetic_energy_along_the_normal_eV": 0.98, "binding_that_remains_eV": 0.05, "spare_eV": 0.86, "drift_of_the_total_energy_%_of_the_kick": 3.8}, {"kick_eV": 5.921, "outcome": "SO₃ leaves", "after_fs": 93, "steps_calculated": 38, "highest_rise_of_the_group's_centre_Å": 2.64, "kinetic_energy_along_the_normal_eV": 2.96, "binding_that_remains_eV": 0.03, "spare_eV": 2.83, "drift_of_the_total_energy_%_of_the_kick": 2.2}], "the_slowest_flight_that_left": {"about": "In r²SCAN, after the kick of 1.678 eV. The rise, the kinetic energy and the pull are along the normal, for the centre of mass of the kicked atoms with any ligands that hung on them, less any that have broken away. Their moment is that within the PAW spheres, which hold only part of it.", "columns": ["fs", "rise_Å", "kinetic_energy_eV", "the_cell's_potential_energy_eV", "pull_back_eV_per_Å", "moment_μB"], "rows": [[35.04, 0.52, 0.19, 1.16, 2.48, 0.0], [248.04, 1.01, 0.26, 0.68, 0.3, 0.0], [305.03, 1.51, 0.25, 0.91, 0.75, 0.0], [368.03, 2.01, 0.59, 1.09, 0.0], [437.03, 2.52, 0.79, 1.65, 0.0], [512.03, 3.01, 0.75, -1.94, 0.0], [596.02, 3.51, 0.08, 0.93, 1.36, 0.0]], "hardest_pull_eV_per_Å": 4.37, "as_SO₃_comes_clear": {"angle_from_the_normal_deg": 14, "kinetic_energy_of_its_sideways_motion_eV": 0.01, "kinetic_energy_of_its_rotation_and_vibration_eV": 0.26, "kinetic_energy_of_the_slab_eV": 0.75, "largest_move_of_an_atom_of_the_slab_Å": 0.96}}, "tests_of_the_method": {"The frozen removal energy in r²SCAN on a shifted 2×2 mesh": {"eV": 4.07, "difference_eV": 0.05, "difference_%": 1.2}}, "structure": {"about": "In Å, with atoms counted from 0.", "cell": [[12.693, 0.0, 0.0], [-6.346, 10.992, 0.0], [0.0, 0.0, 19.1]], "symbols": ["S", "S", "S", "S", "S", "S", "S", "S", "S", "S", "S", "S", "S", "S", "S", "S", "Mo", "Mo", "Mo", "Mo", "Mo", "Mo", "Mo", "Mo", "S", "S", "S", "O", "O", "O", "O", "Mo", "Mo", "Mo", "Mo", "Mo", "Mo", "Mo", "Mo", "S", "S", "O", "S", "O", "O", "O", "S", "O", "S", "O", "O", "O", "O", "O", "O", "O"], "positions": [[1.559, 0.967, 1.941], [0.019, 3.637, 1.986], [-1.565, 6.365, 1.919], [-3.201, 9.148, 1.993], [4.755, 0.929, 1.816], [3.13, 3.718, 2.057], [1.683, 6.475, 2.303], [0.012, 9.076, 2.02], [7.958, 0.904, 1.862], [6.311, 3.68, 1.974], [4.72, 6.454, 1.998], [3.2, 9.103, 1.994], [11.192, 0.993, 2.238], [9.535, 3.615, 1.883], [7.922, 6.42, 1.99], [6.308, 9.202, 2.069], [0.17, 1.902, 3.729], [-1.63, 4.543, 3.478], [-3.137, 7.272, 3.523], [-4.744, 10.145, 3.556], [3.228, 1.784, 3.466], [1.469, 4.545, 3.66], [-0.132, 7.244, 3.643], [-1.577, 10.139, 3.479], [1.629, 6.449, 6.439], [-3.128, 9.189, 5.085], [3.178, 3.585, 5.12], [-0.079, 3.708, 4.652], [-0.286, 1.467, 5.713], [1.792, 0.926, 4.616], [0.857, 6.026, 5.071], [3.334, 7.407, 3.777], [1.606, 10.104, 3.494], [-0.019, 12.76, 3.428], [-1.573, 15.613, 3.576], [6.344, 7.304, 3.562], [4.651, 10.074, 3.631], [3.037, 12.841, 3.548], [1.639, 15.519, 3.497], [4.746, 12.08, 6.355], [6.328, 9.184, 5.139], [1.483, 11.924, 4.566], [7.981, 6.342, 5.098], [3.161, 14.638, 4.59], [3.142, 9.256, 4.659], [2.823, 7.087, 5.778], [-0.005, 9.237, 5.089], [4.894, 10.916, 7.152], [0.047, 14.557, 5.073], [0.805, 7.392, 7.106], [1.967, 5.245, 7.109], [4.784, 0.913, 4.545], [4.907, 6.399, 4.675], [4.022, 13.191, 6.853], [4.0, 11.625, 4.987], [-1.691, 6.318, 4.63]], "held_atoms": [], "kicked_atoms": [24, 49, 50], "direction_of_the_kick": [0, 0, 1], "moves_of_over_0.2_Å_by_the_end_of_the_trial_at_1.678_eV": {"S 0": [0.03, -0.07, 0.37], "S 1": [-0.09, -0.07, 0.3], "S 2": [-0.06, -0.06, 0.32], "S 3": [0.01, -0.03, 0.38], "S 4": [-0.04, -0.03, 0.27], "S 6": [-0.05, -0.16, -0.38], "S 8": [0.0, 0.14, 0.25], "S 9": [0.02, 0.07, 0.27], "S 12": [0.0, 0.0, 0.4], "S 13": [0.03, 0.05, 0.41], "S 14": [0.04, 0.12, 0.41], "S 15": [-0.03, 0.01, 0.42], "Mo 16": [0.09, 0.03, 0.36], "Mo 17": [0.04, -0.01, 0.44], "Mo 18": [0.08, 0.06, 0.43], "Mo 19": [0.04, -0.01, 0.39], "Mo 20": [0.03, 0.0, 0.31], "Mo 22": [0.22, -0.03, -0.06], "Mo 23": [0.06, -0.03, 0.26], "S 24": [-0.02, -0.26, 3.53], "S 25": [0.13, 0.06, 0.37], "S 26": [-0.04, 0.15, 0.23], "O 27": [0.18, 0.13, 0.26], "O 28": [-0.01, -0.09, 0.27], "O 29": [0.09, 0.02, 0.36], "O 30": [0.77, 0.37, -0.42], "Mo 31": [-0.23, -0.12, -0.24], "Mo 33": [-0.04, 0.04, 0.21], "Mo 34": [-0.02, 0.06, 0.23], "Mo 35": [-0.11, 0.01, 0.34], "Mo 36": [-0.12, -0.1, 0.31], "Mo 37": [-0.05, 0.01, 0.34], "Mo 38": [-0.01, 0.11, 0.33], "S 39": [-0.06, 0.07, 0.27], "S 40": [-0.12, -0.02, 0.35], "O 41": [-0.08, 0.01, 0.21], "S 42": [-0.02, 0.07, 0.35], "O 43": [-0.04, 0.07, 0.33], "O 44": [-0.21, -0.17, 0.15], "O 45": [-1.6, -1.12, 2.83], "S 46": [0.15, -0.16, 0.11], "O 47": [-0.14, 0.21, 0.44], "S 48": [-0.05, 0.03, 0.27], "O 49": [0.52, 0.03, 3.48], "O 50": [0.2, -0.1, 3.62], "O 51": [0.07, 0.0, 0.29], "O 52": [-0.33, 0.06, 0.2], "O 53": [0.06, 0.2, 0.11], "O 54": [-0.08, -0.05, 0.34], "O 55": [0.22, 0.02, 0.32]}}, "run_times": ["r²SCAN relaxation in VASP (56 atoms): 1,027 s on 16 vCPUs (AMD EPYC).", "single point in VASP (r²SCAN), 12 runs (52 to 56 atoms): 101 to 785 s each on 16 vCPUs (AMD EPYC, Intel Xeon).", "single points of a free atom or molecule in VASP, in several spin states (r²SCAN), 9 runs (3 to 4 atoms): 36 to 68 s each on 16 vCPUs (AMD EPYC, Intel Xeon).", "a leg of a r²SCAN trajectory in VASP, 19 runs (56 atoms): 293 to 4,961 s each on 16 vCPUs (AMD EPYC, Intel Xeon).", "single points in VASP (r²SCAN, r²SCAN+rVV10, PBEsol, RPBE), 2 runs (53 to 56 atoms): 144 to 798 s each on 16 vCPUs (AMD EPYC, Intel Xeon).", "single points of a free atom or molecule in VASP, in several spin states (r²SCAN, r²SCAN+rVV10, PBEsol, RPBE) (3 atoms): 98 s on 16 vCPUs (Intel Xeon).", "r²SCAN single point in VASP, with Bader's charges by critic2 (56 atoms): 128 s on 16 vCPUs (AMD EPYC).", "single points in VASP (r²SCAN, HSE06), 2 runs (53 to 56 atoms): 515 to 1,971 s each on 16 vCPUs (AMD EPYC, Intel Xeon).", "single points of a free atom or molecule in VASP, in several spin states (r²SCAN, HSE06) (3 atoms): 88 s on 16 vCPUs (AMD EPYC)."]}